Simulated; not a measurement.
{"property": "formation energy and charge levels of a defect in a 2D semiconductor or insulator", "host": "monolayer GeS (puckered)", "formula": "GeS", "defect": "Mg on a site of Ge", "symbol": "Mg_Ge", "series": ["Atoms on a site of Ge, in monolayer GeS, with what is put in changing", "Monolayers with Mg on the site of a cation, with the host changing"], "method": "Plane-wave PAW DFT in our DFT code, on a free-standing monolayer that repeats only in its plane, with no symmetry and no vibrations. r²SCAN+rVV10 made 79 rough relaxations in a cell of 48 sites at one k-point, from different sites, remade bonds, random moves and net spins, and from the lowest neutral shapes among 120 relaxations in a learned potential. The search had no starts from the learned potential PET-MAD. In 3,051 other cases its starts gave a neutral form over 0.1 eV (4% of a typical gap) below the other first starts' in 1.0%, and such a form of another defect in 2.4%. That test covered only neutral states. r²SCAN+rVV10 relaxed the lowest few at each charge in the main cell of 100 sites at Γ, and HSE06, which has no dispersion here, relaxed the lowest few of those, and each charge's shape at the next. r²SCAN+rVV10 also tried HSE06's lowest. rev-vdW-DF2 relaxed only r²SCAN+rVV10's lowest, or failing that HSE06's. Each of these three functionals has its own lattice, which is held. Forces were brought under 0.025 eV/Å. The charges from −2 to +2 were tried. The screened hybrid is a single point on HSE06's structure. It is r²SCAN with a share of exact exchange that follows the sheet's calculated screening, from 12% at short range to 100% at long range. Spin–orbit coupling is only in the values that name it, which are single points with any moment along the normal. Each listed charge's lowest state in the main cell was tested by our DFT code's search for lower electronic states. A charged cell is corrected to a lone defect by our own form of the dielectric-slab correction (after Komsa and others, Phys. Rev. X 4, 031044), with r²SCAN+rVV10's static polarisabilities and the far atoms' potentials.", "lab_check_and_known_error": "This kind missed its lab check for levels, sites and ionisation energies, and passed it for the type of doping. The levels were measured by tunnelling in Mo and W dichalcogenides on substrates, while these sheets are free, and are themselves uncertain by 0.1 to 0.35 eV. With spin–orbit shifts added, HSE06's one-electron levels missed 21 measured depths by 0.30 eV on average (14% of the gap, against a mark of 10%), mostly by being shallower, and ordered 87% of clearly different pairs rightly. Its charge transition levels missed 12 by 0.29 eV (15%), the screened hybrid's by 0.27 (14%), and both ordered only 55% rightly. HSE06 had the measured type of doping in 24 of 26 cases, and the site, shape or spin in 10 of 14, some of them measured on thicker crystals, and two hosts' ionisation energies missed by 3% on average. Before doubtful measurements were set aside those were 25 of 29, 10 of 15 and, for three hosts, 6%. No formation energy was checked against a measurement. In r²SCAN+rVV10, and mostly in Mo and W dichalcogenides, a cell about twice as large moved formation energies and levels by 0.02 eV on average (under 1% of the mean energy or gap), though a shallow carrier's can move by 0.2. In that functional VASP repeated 49 formation energies to 0.02 eV on average (0.7% of their mean size), and 99 levels to under 0.01 eV (0.3% of the gap). In 59 cases from across this kind, a search with three times the starts found an HSE06 state that was over 0.1 eV lower (4% of a typical gap) at 10 of 195 charges, by up to 0.85 eV, though at none in a Mo or W dichalcogenide.", "definitions": "A defect counts as named while its guests stay near their sites and no other atom leaves its own by most of a bond. Other defects of the same atoms, such as swaps, weren't searched in full. Charge transition levels are thermodynamic, between the lowest shapes and spins found at each charge, and include the weakly screened energy of charging a sheet in vacuum. Of the band gaps, only the screened hybrid's and G₀W₀'s have that energy too, so a level just beyond another method's edge (a negative depth) can be inside a free sheet's gap. The screened hybrid's depths can be a few tenths of an eV too large, as its gap is mostly wider than G₀W₀'s and lacks spin–orbit coupling. A substrate or a dielectric would narrow the gap, and make donors and acceptors shallower. A carrier spreads over the cell if its mean weight on the outer half of the atoms is over 60% of that on all. A charge that is only such a carrier isn't counted, and a method that doesn't hold a charge has no value for its levels. A defect that is positive at mid-gap acts as a donor, and one that is negative as an acceptor, while a neutral one may still be a deep trap. There two charges are given where a level lies within 0.1 eV, and a neutral defect's spread carrier counts as given up. The screening length is 2π times the in-plane polarisability. One-electron levels are Kohn–Sham eigenvalues above that method's valence band, aligned by the far atoms with no charge correction. They're among the ten bands on either side of the last filled one, less those that spread over the cell. Without spin or spin–orbit coupling each holds two electrons. HSE06's solid reservoirs have r²SCAN+rVV10's cells, which are scaled to its own minimum unless they hold layers, chains or molecules. In a limit that is rich in one of the host's elements, the monolayer sets the other's, and no further compound is considered. A method in which the monolayer is unstable against its elements has no such limits. Heights count from the bent sheet, and nearest atoms are in Å from the defect's middle, with z along the normal. Moments are Hirshfeld's. A small v is a vacancy.", "notes": ["Mg_Ge(+2) bends or strains the whole cell, so its energy depends on the cell's size.", "Mg_Ge(+2) fits the model of its charge poorly, so its correction is less sure.", "Mg_Ge(+1) bends or strains the whole cell, so its energy depends on the cell's size.", "Mg_Ge(-2) fits the model of its charge poorly, so its correction is less sure.", "In HSE06 the charge -1 is stable over less than 0.15 eV, which is within the method's error.", "In the screened hybrid the charge -2 isn't listed as stable, since it's the lowest only at Fermi levels where the perfect sheet itself traps carriers, or within 0.05 eV of those."], "host_values": {"lattice_constants_Å": {"HSE06": [3.543, 4.653], "r²SCAN+rVV10": [3.533, 4.606], "rev-vdW-DF2": [3.67, 4.376]}, "bonds_in_HSE06_Å": {"Ge–S": [2.4, 2.41]}, "band_gap_eV": {"HSE06": 2.46, "screened hybrid": 3.46, "r²SCAN+rVV10": 1.98, "rev-vdW-DF2": 1.65, "r²SCAN+rVV10 with spin–orbit coupling": 1.96, "G₀W₀ from r²SCAN, on HSE06's structure": 3.44}, "valence_band_from_the_vacuum_eV": {"HSE06": -5.59, "screened hybrid": -6.14, "r²SCAN+rVV10": -5.34, "rev-vdW-DF2": -5.16, "r²SCAN+rVV10 with spin–orbit coupling": -5.34}, "static_screening_length_in_r²SCAN+rVV10_Å": 34.8, "carriers_trapped_by_the_perfect_sheet": {"about": "In the same cells and methods, the sheet with no defect was searched for a pair of holes or of electrons that traps itself, from joined atoms and broken bonds, and in HSE06 for a single carrier, from a few distortions. A positive depth means that they are lower trapped than in the band, and a negative one that the state is metastable. No barrier to trapping was calculated, and none of this was checked against a measurement.", "states": [{"carriers": "an electron", "structure_in_HSE06": "No bond is made or broken. The sheet bends by 0.1 Å across the cell. The largest moment is 0.28 μB, on Ge.", "transition": "(0/-1)", "below_the_conduction_band_eV": {"HSE06": -0.33, "screened hybrid": 0.19}}, {"carriers": "two electrons", "structure_in_HSE06": "One S lies 0.87 Å outwards and 0.64 Å sideways from a site of S, with 2 Ge at 2.31 Å. From it, that site's other neighbours are 1 Ge at 3.06 Å. Of the host's atoms, these have drawn apart: Ge–S from 2.41 to 3.12 Å and Ge–S from 2.41 to 3.13 Å. The sheet bends by 0.4 Å across the cell.", "transition": "(0/-2)", "below_the_conduction_band_eV": {"HSE06": -0.29, "screened hybrid": 0.2, "r²SCAN+rVV10": -0.5}}, {"carriers": "a hole", "structure_in_HSE06": "No bond is made or broken. The sheet bends by 0.2 Å across the cell. The largest moment is 0.40 μB, on Ge.", "transition": "(+1/0)", "above_the_valence_band_eV": {"HSE06": -0.45, "screened hybrid": 0.01}}, {"carriers": "two holes", "structure_in_HSE06": "One S lies 0.40 Å outwards and 1.13 Å sideways from a site of S, with 3 Ge at 2.27, 2.50 and 2.58 Å. From it, that site's other neighbours are 1 Ge at 4.03 Å. The sheet bends by 0.5 Å across the cell.", "transition": "(+2/0)", "above_the_valence_band_eV": {"HSE06": -0.61, "screened hybrid": -0.24, "r²SCAN+rVV10": -0.97}}]}, "formation_energy_eV_per_formula_unit": {"HSE06": -0.44, "r²SCAN+rVV10": -0.32, "rev-vdW-DF2": -0.46}}, "formation_energy_when_neutral_eV": {"from hcp Mg and diamond-structure Ge": {"HSE06": -1.8, "r²SCAN+rVV10": -1.92, "rev-vdW-DF2": -1.77}, "on the two limits": "They are lower bounds, since a guest's own compounds with the host's elements may form first, which can raise them by several eV.", "Ge-rich, with Mg from hcp Mg": {"HSE06": -1.8, "r²SCAN+rVV10": -1.92, "rev-vdW-DF2": -1.77}, "S-rich, with Mg from hcp Mg": {"HSE06": -2.25, "r²SCAN+rVV10": -2.24, "rev-vdW-DF2": -2.23}}, "charge_with_the_Fermi_level_at_mid_gap": {"HSE06": "0", "screened hybrid": "0", "r²SCAN+rVV10": "0", "rev-vdW-DF2": "0"}, "charges_stable_within_the_gap": {"HSE06": [0, -1], "screened hybrid": [1, 0, -1]}, "charge_transition_levels": [{"transition": "(+2/+1)", "caution": "Some of these results are doubtful; see the notes after them.", "from_the_vacuum_eV": {"HSE06": -6.09, "screened hybrid": -6.35}, "above_the_valence_band_eV": {"HSE06": -0.5, "screened hybrid": -0.21}, "below_the_conduction_band_eV": {"HSE06": 2.96, "screened hybrid": 3.67}, "notes_on_the_results": {"caution": ["In HSE06 and the screened hybrid the perfect sheet's own level for trapped holes is deeper than this one or within 0.2 eV of it, so in this step the defect holds them little better, if at all. At the charge +2 the carrier is lower when spread over the cell in r²SCAN+rVV10, where a higher state that holds it is counted."]}}, {"transition": "(+1/0)", "from_the_vacuum_eV": {"HSE06": -5.82, "screened hybrid": -5.91}, "above_the_valence_band_eV": {"HSE06": -0.23, "screened hybrid": 0.24}, "below_the_conduction_band_eV": {"HSE06": 2.68, "screened hybrid": 3.22}}, {"transition": "(0/-1)", "from_the_vacuum_eV": {"HSE06": -3.28, "screened hybrid": -3.37, "r²SCAN+rVV10": -3.31, "r²SCAN+rVV10 with spin–orbit coupling": -3.31}, "above_the_valence_band_eV": {"HSE06": 2.31, "screened hybrid": 2.78, "r²SCAN+rVV10": 2.03, "r²SCAN+rVV10 with spin–orbit coupling": 2.03}, "below_the_conduction_band_eV": {"HSE06": 0.14, "screened hybrid": 0.68, "r²SCAN+rVV10": -0.05, "r²SCAN+rVV10 with spin–orbit coupling": -0.07}}, {"transition": "(-1/-2)", "from_the_vacuum_eV": {"HSE06": -2.86, "screened hybrid": -2.85, "r²SCAN+rVV10": -2.88, "r²SCAN+rVV10 with spin–orbit coupling": -2.88}, "above_the_valence_band_eV": {"HSE06": 2.73, "screened hybrid": 3.29, "r²SCAN+rVV10": 2.46, "r²SCAN+rVV10 with spin–orbit coupling": 2.45}, "below_the_conduction_band_eV": {"HSE06": -0.28, "screened hybrid": 0.17, "r²SCAN+rVV10": -0.48, "r²SCAN+rVV10 with spin–orbit coupling": -0.5}, "notes_on_the_results": {"caution": ["In HSE06 and the screened hybrid the perfect sheet's own level for trapped electrons is deeper than this one or within 0.2 eV of it, so in this step the defect holds them little better, if at all."]}}], "agreement_of_the_methods": "HSE06, r²SCAN+rVV10 and rev-vdW-DF2 agree on the sign of the formation energy from the elements, and span 0.15 eV, or 8% of the largest. HSE06, screened hybrid, r²SCAN+rVV10 and rev-vdW-DF2 agree on its charge at mid-gap. From the vacuum, the 2 functionals' (+2/+1) levels span 0.26 eV, or 11% of HSE06's gap. From the vacuum, the 2 functionals' (+1/0) levels span 0.09 eV, or 4% of HSE06's gap. From the vacuum, the 3 functionals' (0/-1) levels span 0.09 eV, or 4% of HSE06's gap. From the vacuum, the 3 functionals' (-1/-2) levels span 0.03 eV, or 1% of HSE06's gap.", "states": [{"charge": 2, "method": "HSE06", "net_spin_μB": 0, "structure": "One S lies 0.36 Å outwards and 1.09 Å sideways from a site of S, with 3 Ge at 2.27 and 2.51 (×2) Å. From it, that site's other neighbours are 1 Ge at 3.98 Å. One Mg lies 0.46 Å inwards and 0.61 Å sideways from a site of Ge, with 5 S at 2.43, 2.46, 2.52, 2.68 and 2.87 Å. Those two sites are 6.13 Å apart. The sheet bends by 0.7 Å across the cell.", "Bader_charges_e": ["S -0.85", "Mg +1.67"], "one_electron_levels_in_the_gap_eV": {"HSE06": ["1.71: empty, 61% on Ge, 39% on S", "2.37: empty, 63% on Ge, 36% on S"], "r²SCAN+rVV10 with spin–orbit coupling": ["1.13 (×2): empty", "1.87 (×2): empty"]}, "charge_correction_eV": 2.59, "nearest_atoms": ["S 1.40 0.19 0.84", "Mg -3.38 -1.32 0.27", "S -5.05 -3.06 0.77", "S -1.38 -2.76 0.79", "Ge 0.42 -1.71 0.09", "Ge -0.06 2.21 1.12", "S -3.42 -0.99 -2.14", "Ge 2.02 0.52 -1.57", "S -1.85 0.88 0.24", "S -5.12 0.96 0.33", "Ge 3.99 3.21 0.93", "Ge 3.93 -1.70 0.83", "S 0.24 -1.13 -2.06", "S 0.20 3.28 -1.02", "S 2.04 -3.21 0.51", "Ge -5.32 0.51 -2.08", "Ge -1.68 0.59 -2.20", "S 3.84 -1.01 -1.48", "S 5.53 1.42 0.63", "Ge -6.96 -1.67 0.83", "Ge -5.08 -4.10 -1.39"], "next_states_found": [{"higher_by_eV": {"HSE06": 0.01}, "net_spin_μB": 0, "structure": "One S lies 0.75 Å outwards and 1.20 Å sideways from a site of S, with 2 Ge at 2.27 and 2.45 Å and 1 Mg at 2.60 Å. From it, that site's other neighbours are 1 Ge at 4.15 Å. One Mg lies 0.59 Å inwards and 0.49 Å sideways from a site of Ge, with 5 S at 2.46, 2.56, 2.60, 2.65 and 2.86 Å. Those two sites are 2.41 Å apart. The sheet bends by 0.3 Å across the cell."}, {"higher_by_eV": {"HSE06": 0.48}, "net_spin_μB": 0, "structure": "One Mg lies 0.52 Å inwards and 0.70 Å sideways from a site of Ge, with 5 S at 2.42, 2.48, 2.56, 2.72 and 2.80 Å. The sheet bends by 0.8 Å across the cell."}]}, {"charge": 1, "method": "HSE06", "net_spin_μB": 1, "structure": "One Mg lies 0.52 Å inwards and 0.52 Å sideways from a site of Ge, with 5 S at 2.41, 2.47, 2.51, 2.80 and 2.89 Å. The sheet bends by 0.5 Å across the cell.", "largest_moments_μB": ["Ge 0.43", "S 0.12", "S 0.11", "S 0.11", "S 0.05"], "Bader_charges_e": ["Mg +1.67"], "one_electron_levels_in_the_gap_eV": {"HSE06": ["0.80: down, empty, 50% on Ge, 49% on S"]}, "charge_correction_eV": 0.65, "nearest_atoms": ["Mg 0.00 0.00 0.34", "S 1.86 -1.64 0.75", "S -1.68 -1.75 0.81", "S 0.05 0.44 -2.03", "S -1.60 2.29 0.51", "S 1.79 2.26 0.44", "Ge -1.83 1.93 -1.91", "Ge 1.84 1.99 -1.98", "Ge -3.54 -0.32 0.92", "Ge -1.71 -2.73 -1.38", "Ge 3.68 -0.38 0.44"]}, {"charge": 0, "method": "HSE06", "net_spin_μB": 0, "structure": "One Mg lies 0.54 Å inwards and 0.30 Å sideways from a site of Ge, with 3 S at 2.40 and 2.46 (×2) Å. The sheet bends by 0.4 Å across the cell.", "Bader_charges_e": ["Mg +1.67"], "one_electron_levels_in_the_gap_eV": {"HSE06": [], "r²SCAN+rVV10 with spin–orbit coupling": []}, "nearest_atoms": ["Mg 0.00 0.00 0.45", "S -1.79 -1.64 0.85", "S 1.79 -1.64 0.85", "S 0.00 0.59 -1.88", "S 1.70 2.48 0.62", "S -1.70 2.48 0.62", "Ge -1.86 2.10 -1.78", "Ge 1.86 2.10 -1.78", "Ge -1.79 -2.55 -1.38", "Ge 1.79 -2.55 -1.38", "Ge -3.63 -0.18 0.97", "Ge 3.63 -0.18 0.96"]}, {"charge": -1, "method": "HSE06", "net_spin_μB": 1, "structure": "One Mg lies 0.55 Å inwards and 0.18 Å sideways from a site of Ge, with 4 S at 2.44, 2.47 and 2.49 (×2) Å. Of the host's atoms, these have drawn apart: Ge–S from 2.41 to 3.51 Å. The sheet bends by 0.3 Å across the cell.", "largest_moments_μB": ["Ge 0.50", "Ge 0.10"], "Bader_charges_e": ["Mg +1.66"], "one_electron_levels_in_the_gap_eV": {"HSE06": ["1.26: up, filled, 71% on Ge, 28% on S"], "r²SCAN+rVV10 with spin–orbit coupling": ["1.12: filled"]}, "charge_correction_eV": 0.65, "nearest_atoms": ["Mg 0.00 0.00 0.56", "S -1.85 -1.60 0.90", "S 1.75 -1.75 0.87", "S -0.11 0.67 -1.78", "S 1.35 2.02 1.11", "S -1.92 2.59 0.79", "Ge 1.72 2.16 -1.25", "Ge 3.55 -0.22 1.08", "Ge -1.84 -2.43 -1.35", "Ge 1.76 -2.49 -1.39", "Ge -1.94 2.19 -1.62", "Ge -3.69 -0.13 1.04"]}, {"charge": -2, "method": "HSE06", "net_spin_μB": 0, "structure": "One S lies 0.38 Å outwards and 1.14 Å sideways from a site of S, with 2 Ge at 2.39 Å and 1 Mg at 2.46 Å. From it, that site's other neighbours are 1 Ge at 3.54 Å. One Mg lies 0.57 Å inwards and 0.07 Å sideways from a site of Ge, with 4 S at 2.43, 2.46 (×2) and 2.49 Å. Those two sites are 3.53 Å apart. Of the host's atoms, these have drawn together: Ge–Ge from 3.54 to 2.59 Å. Of the host's atoms, these have drawn apart: Ge–S from 2.41 to 3.46 Å. The sheet bends by 0.4 Å across the cell.", "Bader_charges_e": ["S -1.11", "Mg +1.66"], "one_electron_levels_in_the_gap_eV": {"HSE06": ["1.14: filled, 75% on Ge, 24% on S"], "r²SCAN+rVV10 with spin–orbit coupling": ["1.10 (×2): filled"]}, "charge_correction_eV": 2.61, "nearest_atoms": ["S 0.31 0.28 1.28", "Mg -1.02 -1.64 0.53", "Ge -0.85 2.35 1.56", "Ge 0.78 0.61 -1.04", "S -2.84 -3.26 0.83", "S -1.07 -0.78 -1.75", "S 0.72 -3.40 0.79", "Ge 2.56 3.02 1.27", "Ge 2.51 -1.85 1.10", "S -0.95 3.45 -0.65", "S -2.86 1.04 0.92", "S 3.99 1.05 0.99", "Ge -2.84 -4.00 -1.44", "S 2.48 -1.15 -1.18", "Ge -4.65 -1.74 1.05", "Ge 0.75 -4.05 -1.47", "Ge -2.91 0.70 -1.49", "S 2.56 3.85 -0.97"]}], "run_times": ["r²SCAN+rVV10 single point in our DFT code (48 atoms): 17 s on 4 vCPUs (AMD EPYC).", "r²SCAN+rVV10 rough relaxations of the search, up to eight in turn, in our DFT code, 19 runs (48 atoms): 28 to 1,193 s each on 4 vCPUs (AMD EPYC 9755).", "relaxations with a learned potential, and not DFT (48 atoms): 4 s on one shared H100.", "r²SCAN+rVV10 single point in our DFT code, 6 runs (100 atoms): 32 to 110 s each on 16 vCPUs (AMD EPYC, AMD EPYC 9755, Intel Xeon, Intel Xeon 6975P-C).", "r²SCAN+rVV10 relaxation in our DFT code, 11 runs (100 atoms): 126 to 495 s each on 16 vCPUs (AMD EPYC 9755, Intel Xeon 6975P-C).", "HSE06 single point in our DFT code (100 atoms): 12 s on one H200.", "HSE06 relaxation in our DFT code, 16 runs (100 atoms): 12 to 40 s each on one H100.", "HSE06 search for a lower electronic state in our DFT code, 6 runs (100 atoms): 27 to 33 s each on one H100.", "r²SCAN+rVV10 search for a lower electronic state in our DFT code, 5 runs (100 atoms): 156 to 326 s each on 16 vCPUs (AMD EPYC 9755, Intel Xeon 6975P-C, Intel Xeon Platinum 8488C).", "screened hybrid single point in our DFT code (100 atoms): 23 s on one H200.", "screened hybrid single point with a search for a lower electronic state in our DFT code, 5 runs (100 atoms): 33 to 79 s each on one H100.", "rev-vdW-DF2 single point in our DFT code (100 atoms): 49 s on 16 vCPUs (Intel Xeon).", "rev-vdW-DF2 relaxation with a search for a lower electronic state in our DFT code, 5 runs (100 atoms): 127 to 411 s each on 16 vCPUs (AMD EPYC 9755).", "r²SCAN+rVV10 spin–orbit single point in our DFT code (100 atoms): 9 s on one H200.", "r²SCAN+rVV10 spin–orbit single point with a search for a lower electronic state in our DFT code, 4 runs (100 atoms): 12 to 26 s each on one H100."]}